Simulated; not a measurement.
{"formula": "ScNbB4", "space_group": "Immm", "property": "dilute substitutional solute", "of": {"solute": "Al"}, "method": {"name": "r²SCAN supercell, relaxed in a fixed cell and corrected for its strain", "program": "dft", "known_error": "In pure non-magnetic metals, plain r²SCAN missed 22 measured heats of solution by 0.13 eV on average and up to 0.5, 32 changes of volume by 0.6 Å³ and up to 3.8, with transition metals' the worst, and 18 bindings with a vacancy by 0.07 eV and up to 0.2, and all three heats at saturation were 0.3 to 0.7 eV too high; no compound was checked."}, "notes": ["One atom of Al took the place of one of Nb or Sc or B in a supercell of 96 atoms that repeats every 10.7 Å, and the atoms were relaxed in the fixed cell. Each of three unlike sites was calculated."], "values": {"replaces": "Nb", "heat_of_solution_from_its_element_eV": -0.02, "chemical_potential_of_the_replaced_atom_for_that_heat_from_its_element_eV": -2.84, "replaces_at_saturation": "Sc", "heat_of_solution_at_saturation_eV": 0.15, "change_of_volume_Å3_per_solute_atom": -1.8}, "structure": {"cell": {"a": 3.1, "b": 5.367, "c": 6.822}, "sites": [["Sc", "2a", 0, 0, 0], ["Nb", "2c", 0.5, 0.5, 0], ["B", "8l", 0, 0.3347, 0.2512]], "relaxed_in": "r²SCAN", "starting_structure": "a calculated one, made by putting other elements into a structure from the Materials Project or the Crystallography Open Database and relaxing it with the learned potential PET-OMat"}, "ground_state": {"method": "r²SCAN", "program": "dft", "energy_above_hull_meV_per_atom": 16, "magnetic_order": "none"}, "notes_on_the_results": {"notes": ["Its heat of solution on Nb is −0.02 eV, counted from fcc Al (space group Fm-3m). That is for the growth of the host that favours the solute most, with a chemical potential, counted from the element at 0 K, of −2.84 eV for Nb, in equilibrium with solid Sc₂NbB₆ from Alexandria and solid ScB₁₂ from the Materials Project. The heat would be 0.00 eV on Sc and 2.67 eV on B, in the growth that favours each. So those differences needn't be site preferences. The Al prefers the site of Nb to that of Sc by 0.45 eV where the host is grown poorest in Nb, the site of Sc to that of Nb by 0.37 eV where it is poorest in Sc, and the site of Nb to that of B by 0.40 eV where it is poorest in B. At saturation the heat on Sc is 0.15 eV, with chemical potentials, counted from the elements at 0 K, of 0.00 eV for Al and −3.13 eV for Sc, in equilibrium with elemental Al, solid Al₂₃B₅₀ from the Materials Project and solid Nb₅B₁₂ from our own calculations. That heat depends on how stable solid Nb₅B₁₂ really is, for which only a predicted structure was used. The higher the heat at saturation, the less dissolves.", "With the Al on Nb, relaxing moves the nearest atoms: 12 B by 0.02 Å inwards. The Al stays on the site, and as nearest neighbours has 12 B at 2.46 Å. By the cell's stress and the host's bulk modulus, each atom of Al would shrink the crystal by 1.8 Å³, or 19% of a mean atom's volume. This state has no moments, and no run started with one on the solute.", "On Sc the Al would change the volume by −3.8 Å³, and has 12 B at 2.44 to 2.47 Å. On B it would change the volume by +11.6 Å³, and has 3 B at 1.98 Å.", "No site between the atoms was calculated. Each cell was relaxed again after the Al had been pushed 0.3 Å off its place, so that no symmetry could hold it. That gained no more than 0.02 eV. A lower form may still have been missed. Zero-point motion and the entropy of vibrations are left out.", "The remaining notes are on the crystal's structure and ground state.", "The crystal lies 16 meV per atom above another structure of this formula, one from our own calculations in space group P6/mmm."]}, "run_times": {"this_property": ["Choice of a supercell: 2 s on 16 vCPUs (AMD EPYC).", "r²SCAN single point, 9 runs: from 21 s (6 atoms, 3,072 k-points) to 8.3 min (96 atoms, 192 k-points) on 16 vCPUs (Intel Xeon), summing to 17 min.", "r²SCAN relaxation in a fixed cell, 9 runs (96 atoms, 3×3×3 k-mesh): from 31 s (4 steps) to 2.6 min (5 steps) on 16 vCPUs (Intel Xeon), summing to 11 min.", "Together these used 7.6 vCPU-hours.", "Its runs, timed or not, include those on the perfect crystal, but not any shared ones behind its elements' energies and its competing phases."]}}